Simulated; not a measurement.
{"formula": "BaV(PO4)2", "space_group": "P-1", "property": "relaxed structure and formation energy", "method": {"name": "r²SCAN+U (U = 1 eV on V)", "program": "dft", "known_error": "On oxides and halides with a U in our tests, it missed measured formation enthalpies by 0.03 eV per atom and volumes by 1% on average. Its competing phases and elements may have used any of our builds. Put on one zero, their energies agreed within 0.13 meV per atom in nine of ten, but about one magnetic run in fifty ended in another state."}, "notes": ["A learned potential took the relaxation's first steps, and DFT finished it. No distortion of lower symmetry was looked for, except any that an order of spins or orbitals brings, so the crystal may be unstable against one.", "The hull is built from a list of measured and predicted phases of these elements, in the same method. Most of those were relaxed by a learned potential and then loosely by DFT, which in a few left the potential's cell as it was.", "The energies of the metals with a U, and of O₂, F₂ and Cl₂, each have a shift that is fitted to measured formation enthalpies.", "A label such as O1 counts that element's sites, in the structure's order.", "The formation energy is relative to bcc Ba, V's fitted energy, black P (measured enthalpies usually start from red P or else from white P, which lies higher) and O₂'s fitted energy.", "In our tests on six oxides and oxyhalides of Ti or V with one d electron, the gap in r²SCAN with a U was 0.1 to 0.7 eV too narrow in three, but about 0.8 too wide in the three whose measured gaps are only 0.1 to 0.2 eV.", "r²SCAN+U can choose the wrong magnetic order, or give one to a crystal that really has none.", "A U can give moments to a compound with one d electron that really has none, as it does the metal SrVO₃, and VO₂, whose ions really pair.", "With a U, an order of the d orbitals can distort a crystal far more than it really does."], "caution": "Some of these results are doubtful; see the notes after them.", "structure": {"cell": {"a": 4.873, "b": 4.88, "c": 7.641, "alpha": 88.59, "beta": 88.84, "gamma": 60.8}, "sites": [["Ba", "1a", 0, 0, 0], ["V", "1b", 0, 0, 0.5], ["P", "2i", 0.338, 0.3425, 0.2828], ["O", "2i", 0.076, 0.6697, 0.3374], ["O", "2i", 0.2672, 0.0876, 0.3641], ["O", "2i", 0.3368, 0.3238, 0.0853], ["O", "2i", 0.3401, 0.7173, 0.6549]], "relaxed_in": "r²SCAN+U (U = 1 eV on V)", "before_relaxation": {"source": "a calculated one from the Alexandria database", "space_group": "P-3", "cell": {"a": 5.008, "c": 7.717}, "sites": [["Ba", "1a", 0, 0, 0], ["V", "1b", 0, 0, 0.5], ["P", "2d", "1/3", "2/3", 0.2817], ["O", "2d", "1/3", "2/3", 0.0837], ["O", "6g", 0.085, 0.3431, 0.3474]]}}, "values": {"formation_energy_eV_per_atom": -2.797, "energy_above_hull_meV_per_atom": 15, "band_gap_eV": 1.06, "gap_is_direct": false, "least_direct_gap_eV": 1.08, "density_g_per_cm3": 3.96, "volume_Å3_per_atom": 13.21, "magnetic_order": "ferromagnetic", "kind_of_order_is_decided_in_this_method": false, "net_moment_μB_per_formula_unit": 1.0, "dimensions_of_bonding": 3, "is_polar": false, "nearest_neighbours_Å": {"P–O": 1.51, "V–O": 1.85, "Ba–O": 2.87}, "neighbours": {"Ba": "12 O at 2.87 to 3.22 Å", "V": "6 O (2 at 1.85, 2 at 1.94 and 2 at 1.95 Å) [VO₆ octahedron, angles 87 to 93°]", "P": "4 O at 1.51 to 1.56 Å", "O1, O2 and O4": "1 P at 1.53 to 1.56 Å, 1 V at 1.85 to 1.95 Å (P–O–V 140 to 147°) and 1 Ba at 2.94 to 3.22 Å", "O3": "1 P at 1.51 Å and 3 Ba (1 at 2.87, 1 at 2.89 and 1 at 2.94 Å)"}, "shortest_distances_of_other_pairs_Å": {"Ba–P": 3.51, "Ba–V": 3.82}, "lowest_mixture_of_other_formulas": [{"formula": "Ba3(VO)2(PO4)4", "space_group": "P-1", "share_of_atoms": 0.562, "formation_energy_eV_per_atom": -2.833, "structure_is_by_analogy": true}, {"formula": "BaV2(P2O7)2", "space_group": "P-1", "share_of_atoms": 0.438, "formation_energy_eV_per_atom": -2.711, "structure_is_from": "the Materials Project"}], "energy_above_that_mixture_meV_per_atom": -17}, "notes_on_the_results": {"notes": ["The crystal's relaxation began in space group P-3 with 12 atoms in the primitive cell, and didn't keep that symmetry.", "Through its 12 O, Ba shares faces with 2 V, and edges with 6 Ba and 6 P. Through its 6 O, V shares faces with 2 Ba, and corners with 6 P. Through its 4 O, P shares edges with 3 Ba, and corners with 3 V.", "The crystal lies 15 meV per atom above another structure of this formula, one from OQMD in space group C2/m. That structure has a formation energy of −2.812 eV per atom and 13.6 Å³ per atom, and is listed with 12 atoms in its primitive cell. On its own mesh of k-points, that structure's gap is 1.1 eV in r²SCAN+U (a full calculation may find another magnetic order, and a gap that differs by about 1 eV).", "The magnetic order is undecided, since the lowest states are too close to rank with confidence.", "Occupations of the d shells' natural orbitals, out of 1 for each spin, with U = 1 eV on V: V, majority 0.98, 0.34, 0.28, 0.23, 0.20 and minority 0.30, 0.27, 0.18, 0.16, 0.11.", "The electrons with a U may settle in several states, and this is the lowest that a search found in this cell. The orbitals with a U have less symmetry than the starting structure, and the atoms were free to follow.", "The band gap is indirect, from the zone-boundary point k = (0.5, 0, 0.5) to the zone-boundary point k = (0.5, 0, 0). Both edges of the gap belong to the majority spin. The least direct gap within one spin lies at the zone-boundary point k = (0.5, 0, 0.5). Here k is in the reciprocal axes of the conventional cell."]}, "run_times": {"relaxation_and_ground_state": ["The learned potential PET-OMat, first guess at the structure, which DFT may not use (12 atoms): 9 s on 4 vCPUs (AMD EPYC).", "r²SCAN+U single point (12 atoms, 75 k-points, spin-polarised): 17 s on 4 vCPUs (AMD EPYC).", "r²SCAN+U search for the lowest filling of the orbitals, 3 runs (12 atoms, 18 k-points, spin-polarised, light settings): 12 s to 1.8 min each on 4 vCPUs (AMD EPYC), summing to 2.7 min.", "r²SCAN+U single point, 14 runs (12 atoms): from 10 s (48 k-points, light settings) to 29 s (75 k-points, spin-polarised) on 4 vCPUs (AMD EPYC), summing to 5.0 min.", "r²SCAN+U single point, 10 runs (spin-polarised): from 10 s (24 atoms, 24 k-points, light settings) to 67 s (48 atoms, 64 k-points) on 16 vCPUs (AMD EPYC), summing to 3.5 min.", "r²SCAN+U relaxation, 4 runs (12 atoms, spin-polarised): from 22 s (120 k-points, 3 steps) to 61 s (75 k-points, 16 steps) on 16 vCPUs (AMD EPYC), summing to 2.7 min.", "r²SCAN+U single point with band energies, 2 runs (12 atoms, 256 k-points, spin-polarised): 23 s (bands at 238 k-points) and 25 s (bands at 77 k-points) on 16 vCPUs (AMD EPYC).", "Together these used 2.4 vCPU-hours."]}}